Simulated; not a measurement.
{"series": "cyclo[CCH(O)CH2CH2CHCHCH2CH2]* → cyclo[CCH(O)CH2CH2CCHCH2CH2]* + H*, on the clean faces of conductors", "what_changes": "the face", "about": "These values are gathered from the members' own records, and the series may have further members that aren't given here. A pair of members is compared in the methods that have both. The methods disagree on it if two put it in opposite orders, each by more than any stated margin, and it's otherwise too close to tell if one is within that margin. Signs are counted likewise. A percentage is null where the mean size is within the margin. Agreement between methods doesn't show that they're right.", "quantities": [{"quantity": "the reaction's energy, in eV", "methods_and_checks": ["Plane-wave PAW DFT. rev-vdW-DF2 made the structures and vibrations, from starts that learned potentials proposed, and r²SCAN+rVV10, optB88-vdW and RPBE are single points on those structures. optB88-vdW is close kin to rev-vdW-DF2, so their agreement shows little, and RPBE has no dispersion, so it binds large fragments too weakly. A star marks what is adsorbed. Each fragment is alone in its cell on a clean face, where a film that grows is crowded and rough. Energies are electronic, with no zero-point energy unless they say so. Against 9 binding energies of H, O and small molecules on Ru, Rh and Ir, derived from measurements, the mean absolute error was 0.33 eV (29% of the mean size) in rev-vdW-DF2, 0.49 (43%) in r²SCAN+rVV10, 0.33 (29%) in optB88-vdW and 0.29 (25%) in RPBE. In rev-vdW-DF2, all of them were too strong. RPBE's error is mostly that of NH₃ and two alkanes, which it binds too weakly or not at all. In rev-vdW-DF2, 7 differences between them of over 0.2 eV (0.61 on average) were 25% off, and 100% had the right sign. So rev-vdW-DF2 missed our pass mark (0.2 eV and 25%, with differences under 50% off and 85% right in sign). Trends between faces are barely tested. No measured case had a halogen, a precursor or a large ligand, or was on Mo or a compound."], "members": [{"member": "Ir(100)", "rev-vdW-DF2": -0.58, "r²SCAN+rVV10": -0.63, "optB88-vdW": -0.54, "RPBE": -0.51}, {"member": "Ir(111)", "rev-vdW-DF2": -0.54, "r²SCAN+rVV10": -0.56, "optB88-vdW": -0.54, "RPBE": -0.51}, {"member": "Rh(100)", "rev-vdW-DF2": -0.31, "r²SCAN+rVV10": -0.35, "optB88-vdW": -0.24, "RPBE": -0.13}], "agreement": {"margin": 0.05, "all methods but RPBE": {"on_each_member's_sign": {"agree": 3, "disagree": 0}, "on_each_pair's_order": {"agree": 2, "disagree": 0, "too_close_to_tell": 1}}, "all methods": {"on_each_member's_sign": {"agree": 3, "disagree": 0}, "on_each_pair's_order": {"agree": 2, "disagree": 0, "too_close_to_tell": 1}}, "r²SCAN+rVV10 against rev-vdW-DF2": {"on_each_member's_sign": {"agree": 3, "disagree": 0}, "on_each_pair's_order": {"agree": 2, "disagree": 0, "too_close_to_tell": 1}, "mean_difference": -0.0367, "mean_absolute_difference_as_percent_of_the_mean_size": 7.7, "mean_absolute_difference_in_changes_between_members_as_percent_of_their_mean_size": 11.1}, "optB88-vdW against rev-vdW-DF2": {"on_each_member's_sign": {"agree": 3, "disagree": 0}, "on_each_pair's_order": {"agree": 2, "disagree": 0, "too_close_to_tell": 1}, "mean_difference": 0.0367, "mean_absolute_difference_as_percent_of_the_mean_size": 7.7, "mean_absolute_difference_in_changes_between_members_as_percent_of_their_mean_size": 25.9}, "RPBE against rev-vdW-DF2": {"on_each_member's_sign": {"agree": 3, "disagree": 0}, "on_each_pair's_order": {"agree": 2, "disagree": 0, "too_close_to_tell": 1}, "mean_difference": 0.0933, "mean_absolute_difference_as_percent_of_the_mean_size": 19.6, "mean_absolute_difference_in_changes_between_members_as_percent_of_their_mean_size": 55.6}}}, {"quantity": "the barrier, as the rise from the reactants to the highest of them, the top and the products, in eV", "methods_and_checks": ["Plane-wave PAW DFT. rev-vdW-DF2 made the structures and vibrations, from starts that learned potentials proposed, and r²SCAN+rVV10, optB88-vdW and RPBE are single points on those structures. optB88-vdW is close kin to rev-vdW-DF2, so their agreement shows little, and RPBE has no dispersion, so it binds large fragments too weakly. A star marks what is adsorbed. Each fragment is alone in its cell on a clean face, where a film that grows is crowded and rough. Energies are electronic, with no zero-point energy unless they say so. Against 15 barriers of small molecules on Ru, Rh, Ir and NiAl, derived from measurements (three are those of functionals that match molecular beams, one of them RPBE), the mean absolute error was 0.41 eV (46% of the mean size) in rev-vdW-DF2, 0.50 (55%) in r²SCAN+rVV10, 0.35 (39%) in optB88-vdW and 0.16 (18%) in RPBE. On average rev-vdW-DF2 put the 7 from the gas 0.56 eV (77%) too low, the 5 splittings on the surface 0.29 eV (31%) too low and the 3 recombinations 0.28 eV (22%) too high. In rev-vdW-DF2, 29 differences between them of over 0.2 eV (0.87 on average) were 58% off, and 86% had the right sign. So rev-vdW-DF2 missed our pass mark (0.2 eV and 25%, with differences under 50% off and 85% right in sign). RPBE met it. Trends between faces are barely tested. No measured case had a halogen, a precursor or a large ligand, or was on Mo or a silicide."], "members": [{"member": "Ir(100)", "rev-vdW-DF2": 0.09, "r²SCAN+rVV10": 0.08, "optB88-vdW": 0.12, "RPBE": 0.13}, {"member": "Ir(111)", "rev-vdW-DF2": 0.04, "r²SCAN+rVV10": 0.03, "optB88-vdW": 0.06, "RPBE": 0.06}, {"member": "Rh(100)", "rev-vdW-DF2": 0.26, "r²SCAN+rVV10": 0.24, "optB88-vdW": 0.35, "RPBE": 0.4}], "agreement": {"margin": 0.05, "all methods but RPBE": {"on_each_member's_sign": {"agree": 2, "disagree": 0, "too_close_to_tell": 1}, "on_each_pair's_order": {"agree": 2, "disagree": 0, "too_close_to_tell": 1}}, "all methods": {"on_each_member's_sign": {"agree": 2, "disagree": 0, "too_close_to_tell": 1}, "on_each_pair's_order": {"agree": 2, "disagree": 0, "too_close_to_tell": 1}}, "r²SCAN+rVV10 against rev-vdW-DF2": {"on_each_member's_sign": {"agree": 2, "disagree": 0, "too_close_to_tell": 1}, "on_each_pair's_order": {"agree": 2, "disagree": 0, "too_close_to_tell": 1}, "mean_difference": -0.0133, "mean_absolute_difference_as_percent_of_the_mean_size": 10.3, "mean_absolute_difference_in_changes_between_members_as_percent_of_their_mean_size": 4.5}, "optB88-vdW against rev-vdW-DF2": {"on_each_member's_sign": {"agree": 2, "disagree": 0, "too_close_to_tell": 1}, "on_each_pair's_order": {"agree": 2, "disagree": 0, "too_close_to_tell": 1}, "mean_difference": 0.0467, "mean_absolute_difference_as_percent_of_the_mean_size": 35.9, "mean_absolute_difference_in_changes_between_members_as_percent_of_their_mean_size": 31.8}, "RPBE against rev-vdW-DF2": {"on_each_member's_sign": {"agree": 2, "disagree": 0, "too_close_to_tell": 1}, "on_each_pair's_order": {"agree": 2, "disagree": 0, "too_close_to_tell": 1}, "mean_difference": 0.0667, "mean_absolute_difference_as_percent_of_the_mean_size": 51.3, "mean_absolute_difference_in_changes_between_members_as_percent_of_their_mean_size": 54.5}}}]}